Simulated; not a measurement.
{"formula": "Ag2BeSiS4", "space_group": "I-4", "property": "quasiparticle band gap", "method": {"name": "G₀W₀ from r²SCAN with the DFT code's correction for the incomplete basis, without phonons or spin–orbit coupling, but for the values that name the coupling", "program": "The DFT code, with the basis correction from", "known_error": "In our tests on 29 compounds of Ag, G₀W₀ from r²SCAN with the basis correction and the self-energy's diagonal alone missed 16 measured band gaps by 0.2 eV on average (by 7% in the median) and by 0.4 at worst, and was too wide in 4 and too narrow in 12. It lay from 0.27 eV below to 0.70 eV above the 13 measured optical gaps, which excitons can lower, and differed from them by 9% in the median. Spin–orbit coupling was included in those tests."}, "notes": ["For the gap with spin–orbit coupling, each band edge is moved as the coupling moves it in r²SCAN.", "Excitons absorb light below this gap: by some tens of meV in a covalent semiconductor, by up to several tenths of an eV in an oxide, and by 1 to 4 eV where molecular ions or separate groups, such as NO₂⁻ or VO₄³⁻, hold them.", "Coordinates of k are in the reciprocal axes of the conventional cell."], "structure": {"cell": {"a": 5.63, "c": 9.646}, "sites": [["Ag", "2a", 0, 0, 0], ["Ag", "2c", 0, 0.5, 0.25], ["Be", "2b", 0, 0, 0.5], ["Si", "2d", 0, 0.5, 0.75], ["S", "8g", 0.1858, 0.25, 0.6232]], "relaxed_in": "r²SCAN", "starting_structure": "a calculated one from the Alexandria database"}, "values": {"band_gap_eV": 3.74, "gap_type": "indirect", "valence_top_at": "near k = (0.62, 0.03, 0)", "conduction_bottom_at": "Γ", "least_direct_gap_eV": 3.88, "least_direct_gap_at": "Γ", "numerical_error_eV": 0.25, "quasiparticle_weight_at_valence_top": 0.78, "quasiparticle_weight_at_conduction_bottom": 0.81, "gap_between_the_same_states_in_r²SCAN_eV": 2.7, "gap_between_the_same_states_with_bare_exchange_eV": 10.2, "band_gap_with_spin_orbit_eV": 3.73, "least_direct_gap_with_spin_orbit_eV": 3.87}, "ground_state": {"method": "r²SCAN", "program": "dft", "energy_above_hull_meV_per_atom": 0, "band_gap_eV": 2.7, "magnetic_order": "none"}, "notes_on_the_results": {"notes": ["On 32 k-points, with the screening and the empty bands cut off at 100 eV, G₀W₀'s gap is an unconverged 3.39 eV between the final edge states. Extrapolating the mesh, from 16 and 32 points, changes that by +0.02 eV. The DFT code's own correction for the incomplete basis, taken from two further runs on that finer mesh, one without it and one with it and with the program's own choice of bands and screening cutoff, changes it by +0.33 eV. An edge lies between the mesh's points, where the correction is interpolated. The numerical error is about ±0.25 eV, mostly from the basis. The basis's share of that error isn't measured for this crystal, but is taken as 40% of the correction, and at least 0.25 eV.", "The compact d levels of Ag converge very slowly with the basis in GW, so where they form a band edge, the gap rests on the DFT code's correction for that basis, and may be off by a few tenths of an eV.", "Spin–orbit coupling changes r²SCAN's gap by under 0.02 eV.", "As is usual, this G₀W₀ takes only the self-energy's diagonal, and linearises the quasiparticle equation. The weights Z are from the runs without the basis correction.", "The DFT code gives the quasiparticle levels and their correction for the basis, and our own scripts extrapolate them in k-points and interpolate them onto a denser mesh of k-points."]}, "run_times": {"this_property": ["G₀W₀@r²SCAN quasiparticle energies with their ground state, 2 runs (8 atoms, 381 bands, 100 eV screening cutoff): 24 s (16 k-points) and 39 s (32 k-points) on 4 vCPUs (AMD EPYC).", "r²SCAN single point with band energies (8 atoms, 4×4×4 k-mesh, bands at 4 k-points): 5 s on 4 vCPUs (Intel Xeon 6975P-C).", "G₀W₀@r²SCAN quasiparticle energies without the basis correction, with their ground state (8 atoms, 32 k-points, 381 bands, 100 eV screening cutoff): 60 s on 4 vCPUs (Intel Xeon).", "G₀W₀@r²SCAN quasiparticle energies with the basis correction, with their ground state (8 atoms, 32 k-points, 241 bands, 101 eV screening cutoff): 49 s on 4 vCPUs (Intel Xeon).", "r²SCAN+SOC single point with band energies (8 atoms, 4×4×4 k-mesh, with a search for the band edges over many further k-points): 8 s on 16 vCPUs (AMD EPYC).", "r²SCAN single point with band energies (8 atoms, 4×4×4 k-mesh, bands at 2 k-points): 7 s on 4 vCPUs (AMD EPYC).", "Together these used 14 vCPU-minutes."]}}